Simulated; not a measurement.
{"formula": "CaAg3Al5", "space_group": "Cmcm", "property": "optical response and colour of a metal", "method": {"name": "r²SCAN", "program": "dft", "known_error": "In our tests on 21 metals, its reflectance near 633 nm missed the measured one by 4 percentage points in the median, but by 19 to 28 in copper, TiN and AuAl₂, and in an earlier test by 38 in VN."}, "notes": ["The spectrum is that of independent particles, without local fields or spin–orbit coupling. The free electrons' damping isn't calculated, but taken as 0.1 eV. The transitions between bands are smeared by 0.1 eV, and their lifetimes, which would smooth peaks and dips, are left out.", "A reflectance is a flat surface's at normal incidence, and the colour is that of its mirror reflection in daylight. They and ε are means over polarisations. The film is free-standing and has that mean ε, and the sunlight is AM1.5G. The sphere is far smaller than the wavelength, and a value for a range is a mean over photon energy.", "r²SCAN puts the filled d bands of Ag too high, so any transitions from them begin too low, in a true metal by some tenths of an eV.", "The lowest plasmon is taken as the first energy at which ε₁ rises through zero with an ε₂ under 2, or under 5 if that zero is sharp. The strongest peak of energy loss can lie far higher. Over 8 eV ε₁ often grazes zero, so the plasmon can be many eV wide, and another zero could have counted. Its energy hasn't been tested against measurement."], "values": {"unscreened_plasma_energy_of_free_electrons_eV": 4.0, "least_unscreened_plasma_energy_over_polarisations_eV": 3.3, "polarisation_of_plasmon_and_onset": "along a", "lowest_plasmon_eV": 12.34, "interband_onset_eV": null, "reflectance_percent": {"450 nm": 65, "550 nm": 63, "633 nm": 64, "650 nm": 64}, "permittivity_at_633_nm": {"ε1": -7.4, "ε2": 29}, "interband_ε2": {"0.5 eV": 58, "0.75 eV": 50, "1 eV": 45, "1.25 eV": 37, "1.5 eV": 37, "2 eV": 28, "3 eV": 15, "5 eV": 3.6}, "plasmonic_quality_−ε1/ε2_at_633_nm": 0.26, "colour_CIELAB": {"L*": 84, "a*": 1, "b*": -1, "C*": 1}, "sunlight_absorbed_by_an_opaque_piece_percent": 35, "daylight_through_a_10_nm_film_percent": 16, "width_of_hyperbolic_range_eV": 0.0, "absorption_of_a_small_sphere_in_water_um2_per_um3": {"400 to 700 nm": 12, "700 to 1350 nm": 3.8}, "mean_interband_ε2_from_800_to_2500_nm": 45}, "structure": {"cell": {"a": 4.027, "b": 13.291, "c": 13.16}, "sites": [["Ca", "4c", 0, 0.1435, 0.25], ["Ag", "4c", 0, 0.8507, 0.25], ["Ag", "8f", 0, 0.3853, 0.5577], ["Al", "4a", 0, 0, 0], ["Al", "8f", 0, 0.1945, 0.5595], ["Al", "8f", 0, 0.4375, 0.1479]], "relaxed_in": "r²SCAN", "starting_structure": "a calculated one from the Alexandria database"}, "ground_state": {"method": "r²SCAN", "program": "dft", "energy_above_hull_meV_per_atom": 78, "magnetic_order": "none"}, "notes_on_the_results": {"notes": ["The free electrons' plasma energy is 4.00 eV (4.7 along a, 3.3 along b and 3.8 along c). The plasmon is given for light polarised along a, where the crystal conducts best. With the transitions between bands, the lowest plasmon lies at 12.34 eV, where that polarisation's ε₁ rises through zero and ε₂, with the free electrons' part, is 0.81.", "For light polarised along a, the ε₂ of the transitions between bands is already over 1 at 0.3 eV, the lowest energy that is looked at, so no onset is given. A clear window, in which it stays under 1 just above the plasmon, is looked for only where the plasmon lies under 5 eV.", "At 633 nm, depending on the polarisation, it reflects 61% along a, 67% along b and 64% along c, a contrast of 6 points.", "The absorption of a small sphere of it in water has no strong, clear peak between 0.5 and 5 eV, but rises to 131 μm² per μm³ by 5 eV. The sphere's plasmon needs ε₁ near −3.5 and a small ε₂.", "From 0.43 eV to 1.61 eV, ε₁ is negative for one polarisation and positive for another. But to count as hyperbolic it has to be larger in size than ε₂ in both, and no such range is 0.05 eV wide. Within that stretch it comes nearest at 0.70 eV, where ε is −31 + 53i along a, 27 + 47i along b and −15 + 73i along c."]}, "run_times": {"this_property": ["r²SCAN single point with independent-particle optics (18 atoms, 192 k-points, 196 bands, k·p interpolation between the k-points): 95 s on 16 vCPUs (Intel Xeon)."]}}